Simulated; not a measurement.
{"formula": "Ag2(SH)Cl", "space_group": "P4mm", "property": "orbital make-up of the electronic states", "method": {"name": "r²SCAN+rVV10, with Löwdin's projections of the states", "program": "our DFT code", "known_error": "In our tests on 61 crystals, our DFT code and VASP agreed within 0.05 eV on a centre and 1 point on a share nine times in ten, but another choice of orbitals often changes a share by 10 to 60% of itself, and typically moves a centre by 0.1 eV, or by 0.3 for an early metal's d and 0.7 for a metal's p."}, "notes": ["Our DFT code projects the states on free atoms' orbitals, made orthogonal by Löwdin's method, and our own script averages over energy, so counts and shares are approximate.", "A shell's centre is the mean energy of the middle 80% of its filled states, over all its element's atoms, and its marks are the means around their 10% and 90% points. Its count includes its share of the bonds, so a formally empty shell has one too.", "Energies are from the valence-band top, and states are counted down to −12 eV, or −17 for S 3p and Cl 3p. A shell may have gaps between its marks, so its centre is a mean and needn't be a level. Weight in a distant band can pull a mark far out, and the centre too.", "The shares of the highest filled and the lowest empty state are means over any states that are degenerate with them. Those within 0.3 eV can differ, since a flatter band nearby can outweigh that state.", "The remaining notes are on the crystal's structure and ground state.", "r²SCAN+rVV10 puts Cu's and Ag's filled d levels too high, so such a compound's gap is typically 0.6 to 1.1 eV too narrow, and can close."], "caution": "Some of these results are doubtful; see the notes after them.", "structure": {"cell": {"a": 4.885, "c": 3.796}, "sites": [["Ag", "2c", 0.5, 0, 0], ["H", "1a", 0, 0, 0.4865], ["S", "1a", 0, 0, 0.1327], ["Cl", "1b", 0.5, 0.5, 0.6001]], "relaxed_in": "r²SCAN+rVV10", "starting_structure": "a calculated one from the Alexandria database"}, "values": {"filled_shells": {"Ag 4d": {"electrons_per_atom": 9.9, "centre_eV": -2.97, "lower_mark_eV": -4.4, "upper_mark_eV": -1.5}, "H 1s": {"electrons_per_atom": 0.5, "centre_eV": -6.43, "lower_mark_eV": -7.6, "upper_mark_eV": -3.5}, "S 3p": {"electrons_per_atom": 4.7, "centre_eV": -4.25, "lower_mark_eV": null, "upper_mark_eV": -0.8}, "Cl 3p": {"electrons_per_atom": 5.7, "centre_eV": -2.8, "lower_mark_eV": -4.2, "upper_mark_eV": -0.9}}, "shares_within_0.3_eV_of_the_valence_band_top_percent": {"Ag 4d": 37, "Cl 3p": 29, "S 3p": 28, "the rest": 5}, "shares_within_0.3_eV_of_the_conduction_band_bottom_percent": {"H 1s": 9, "Ag 4d": 5, "Cl 3p": 2, "S 3p": 2, "the rest": 82}, "shares_of_the_highest_filled_state_percent": {"Ag 4d": 36, "Cl 3p": 31, "S 3p": 28, "the rest": 5}, "shares_of_the_lowest_empty_state_percent": {"H 1s": 7, "Ag 4d": 6, "Cl 3p": 1, "the rest": 86}}, "ground_state": {"method": "r²SCAN+rVV10", "program": "our DFT code", "energy_above_hull_meV_per_atom": 37, "magnetic_order": "none"}, "notes_on_the_results": {"notes": ["Part of S 3p lies far down, among the s bands, which pull its lower mark down to −6.9 eV, so that isn't given as a value.", "The rest of the states lies in shells that aren't named, such as most elements' outer s, or in no orbital, as between the atoms. At the conduction-band bottom it is so large that the named shells are a poor description. Most metals' empty p shells aren't projected on, so their neighbours' counts and shares take in part of that weight.", "The remaining notes are on the crystal's structure and ground state.", "The crystal's relaxation moved far from the starting structure."]}, "run_times": {"this_property": ["Our DFT code, r²SCAN+rVV10 single point with density of states (5 atoms, 175 k-points, 2,160-point k-mesh for the density of states): 33 s on 4 vCPUs (Intel Xeon)."]}}